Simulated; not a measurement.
{"material": "amorphous Sn₆₇Al₃₃ oxide", "family": "amorphous oxide semiconductors", "design": {"base": "Sn", "second": "Al", "second_percent": 33, "third": null, "third_percent": 0, "fourth": null, "fourth_percent": 0}, "nominal_atomic_percent": {"Al": 11.64, "O": 64.73, "Sn": 23.63}, "method": "The learned potential PET-MAD-S 1.6 cooled 6 melts of about 102 atoms (starting temperature 3400 to 4000 K) at 75 to 88 K/ps, with its pressure corrected to DFT's, to 45% of their starting temperature, and then to 300 K in a few ps. r²SCAN+rVV10 then relaxed each glass's atoms and volume at 0 K. Springs kept the hot anions from pairing. So fast a quench leaves more disorder than a real glass has, and the composition may really crystallise or unmix. VASP then calculated the cells in r²SCAN+rVV10 at one k-point, without spin. A cell counts as relaxed if no force is over 0.15 eV/Å. A learned potential proposes how the ions follow a strain or a field, and directions in which it slides are pinned. That can leave one cell's modulus a fifth too high. The moduli are Voigt's averages, an upper bound. Neighbours are counted within 1.32 times the cation's usual distance to its three nearest anions, and their means are over the cations. The mean bond length averages each kind of bond's median. The formation energy is from the elements' crystals and molecules, whose runs had their own cutoff and k-meshes, with no correction. The electrons' responses are plain r²SCAN's. The spectrum is of independent electrons on a finer mesh, with the empty bands raised by HSE06's shift. Tauc's line is fitted where α is 30,000 to 200,000 per cm, and no gap is given where it ends well below the cells' lowest transitions. The index is at 633 nm, from ε∞ in a finite field, with that spectrum's dispersion.", "check_against_measurements": {"summary": "Against measurements on dense films and bulk glasses of oxides and oxynitrides, this method's mean error, and its root-mean-square error in a change, were: density 1% low and 5% (45 cases); Young's modulus 18% low and 21% (29 cases); index 1% high and 3% (34 cases); dielectric constant κ 3% low and 37% (76 cases); Tauc gap 13% low and 23% (31 cases, and 1 with no value). Over amorphous materials of all sorts, they were 1% high and 2% for 50 bond lengths, and 1% high and 13% for 53 coordination numbers. No formation energy or thermal conductivity was compared.", "properties": {"density": {"bar": "met", "least_change_taken_as_resolved": "12%"}, "Young's modulus": {"bar": "missed, with an error in a change of 21% (23% among films), against a bar of 11% and 64% for predicting no change", "least_change_taken_as_resolved": "26%"}, "refractive index": {"bar": "missed, with an error in a change of 4.1% among films, against a bar of 3.5% and 19% for predicting no change", "least_change_taken_as_resolved": "7%"}, "dielectric constant κ": {"bar": "missed, with an error in a change of 37% (45% among films), against a bar of 15% and 90% for predicting no change", "least_change_taken_as_resolved": "57%"}, "mean bond length": {"bar": "missed, with an error in a change of 2.7% among films, against a bar of 2% and 22% for predicting no change", "least_change_taken_as_resolved": "4%"}, "mean coordination number": {"bar": "missed, with an error in a change of 13% (15% among films), against a bar of 10% and 69% for predicting no change", "least_change_taken_as_resolved": "17%"}}}, "density_g_per_cm3": {"mean": 5.832, "standard_error": 0.054, "cells": 6}, "youngs_modulus_gpa": {"mean": 152.145, "standard_error": 7.506, "cells": 6}, "refractive_index": {"mean": 1.974, "standard_error": 0.012, "cells": 4}, "static_dielectric_constant": {"mean": 13.473, "standard_error": 1.01, "cells": 4}, "tauc_gap_ev": {"mean": 2.761, "standard_error": 0.101, "cells": 4}, "mean_coordination": {"mean": 5.625, "standard_error": 0.07, "cells": 6}, "mean_bond_length_angstrom": {"mean": 2.003, "standard_error": 0.005, "cells": 6}, "formation_energy_ev_per_atom": {"mean": -2.173, "standard_error": 0.004, "cells": 6}, "reuss_lower_bound_on_youngs_modulus_gpa": 144.827, "neighbours": {"Al": {"O": {"number": 4.958, "median_distance_angstrom": 1.839}}, "O": {"Al": {"number": 0.902, "median_distance_angstrom": 1.839}, "Sn": {"number": 2.167, "median_distance_angstrom": 2.072}}, "Sn": {"O": {"number": 5.958, "median_distance_angstrom": 2.072}}}, "spectrum": {"note": "Near and below the gap it includes the defect states that so fast a quench leaves.", "photon_energy_ev": [1.8, 2.3, 2.8, 3.3, 3.8, 4.3, 4.8, 5.3, 5.8], "epsilon_2": [0.0, 0.006, 0.027, 0.117, 0.387, 0.682, 0.984, 1.158, 1.422]}, "notes_on_the_results": {"remarks": ["HSE06's highest filled and lowest empty levels at Γ, which may be a defect's, lie 2.88, 2.28, 2.83, 2.57 eV apart in the cells. It puts the six levels on each side of the gap 1.15 eV further apart, on average, than r²SCAN does.", "Tauc's line is fitted to the cells' mean r²SCAN spectrum of independent electrons, raised by that much, where α is 30,000 to 200,000 cm⁻¹. α first reaches 10,000 cm⁻¹ at 3.35 eV and 100,000 cm⁻¹ at 4.70 eV.", "The cells' own indices are 1.942, 2.003, 1.976, 1.975, and those cells' mean density is 5.817 g/cm³."]}, "run_times": ["melt and quench on the learned potential PET-MAD-S 1.6 (with VASP's single points, to correct its pressure), 6 runs (102 atoms): 2,286 to 4,999 s each on 16 vCPUs (AMD EPYC, Intel Xeon).", "r²SCAN+rVV10 relaxation in VASP, 6 runs (102 atoms): 350 to 954 s each on 16 vCPUs (AMD EPYC).", "r²SCAN response to a field in VASP, 4 runs (102 atoms): 1,038 to 2,095 s each on 16 vCPUs (AMD EPYC, Intel Xeon).", "r²SCAN+rVV10 force constants in VASP, 4 runs (102 atoms): 686 to 1,490 s each on 16 vCPUs (AMD EPYC, Intel Xeon).", "r²SCAN+rVV10 elastic constants in VASP, 6 runs (102 atoms): 800 to 1,755 s each on 16 vCPUs (AMD EPYC, Intel Xeon).", "HSE06 levels in VASP, 4 runs (102 atoms): 203 to 371 s each on 16 vCPUs (AMD EPYC).", "r²SCAN optical spectrum in VASP, 4 runs (102 atoms): 983 to 1,701 s each on 16 vCPUs (AMD EPYC, Intel Xeon)."]}